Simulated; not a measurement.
{"formula": "LiAlB14", "space_group": "Imma", "property": "band gap", "method": {"name": "HSE06, without phonons or spin–orbit coupling, but for the values that name the coupling", "program": "dft", "known_error": "In our tests on 150 semiconductors to which it gave 1 to 4 eV, HSE06 missed the measured gap by 0.3 eV on average, and was up to about 1 eV too narrow in ionic ones."}, "notes": ["HSE06's band edges were sought on its k-mesh, at points where the ground state's bands lie at or near their edges, and where its own levels pointed to a narrower gap. So a place that symmetry doesn't fix is usually taken from those bands, and is only rough.", "Coordinates of k are in the reciprocal axes of the conventional cell."], "structure": {"cell": {"a": 5.84, "b": 10.319, "c": 8.12}, "sites": [["Li", "4e", 0, 0.25, 0.6493], ["Al", "4c", 0.25, 0.25, 0.25], ["B", "8h", 0, 0.0856, 0.1696], ["B", "8h", 0, 0.1498, 0.3802], ["B", "8h", 0, 0.1665, 0.9678], ["B", "16j", 0.1589, 0.0622, 0.8357], ["B", "16j", 0.2489, 0.0799, 0.0435]], "relaxed_in": "r²SCAN", "starting_structure": "a calculated one from the Materials Project"}, "values": {"band_gap_eV": 1.91, "gap_type": "indirect", "valence_top_at": "zone-boundary point k = (0, 1, 0)", "conduction_bottom_at": "near k = (0.26, 0, 0)", "least_direct_gap_eV": 2.54, "least_direct_gap_at": "near k = (0.26, 0, 0)", "band_gap_with_spin_orbit_eV": 1.91}, "measured": ["Measured: band gap 1.82 eV (orthorhombic, single crystal, 300 K, indirect, optical absorption)."], "ground_state": {"method": "r²SCAN", "program": "dft", "energy_above_hull_meV_per_atom": 0, "band_gap_eV": 1.44, "magnetic_order": "none"}, "notes_on_the_results": {"notes": ["Spin–orbit coupling doesn't change the gap in r²SCAN on this structure, and so is taken not to change HSE06's."]}, "run_times": {"this_property": ["HSE06 single point with band energies (32 atoms, 75 k-points, bands at 3 k-points): 25 s on 16 vCPUs (AMD EPYC).", "r²SCAN+SOC single point with band energies (32 atoms, 45 k-points, with a search for the band edges over many further k-points): 12 s on 16 vCPUs (AMD EPYC).", "Together these used 9.9 vCPU-minutes.", "Of these, the runs added for a study of the band edges with spin–orbit coupling (methods run: r²SCAN+SOC) used 3.2 vCPU-minutes.", "A calculation may also rest on runs that weren't added for it."]}}